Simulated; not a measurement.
{"step": "SiHCl* → SiH* + Cl*", "face": "ZrSi₂(021)", "about": "Part of a network of reactions for the thermal atomic layer deposition of ZrSi2 on itself. The slab was cut from the crystal at rev-vdW-DF2's lattice (a = 3.698, b = 14.789, c = 3.674 Å), and is 8.9 Å thick, with its lowest 56% of atoms held and Si outermost. In rev-vdW-DF2 it had the lowest surface energy, by only 2.8%, of 36 endings of 9 low-index faces that aren't polar, each in its smallest cell, at chemical potentials midway between those of the film's equilibria with its two neighbouring solids. In rev-vdW-DF2's tests of this slab with Cl, CO and an adatom, a finer k-mesh than the energies' moved an energy of adsorption by up to 0.02 eV (1.3%), a wider cell (where the site was the same) by 0.03 eV (2.3%), and more held layers by 0.10 eV (7.1%), where the percentages are of those energies' mean size. By rev-vdW-DF2's static energies this ending would take up more Si even at the film's Si-poor limit, so a lone fragment here binds to a face that would probably be partly covered.", "method": "Plane-wave PAW DFT in our DFT code. rev-vdW-DF2 made the structures and vibrations, from starts that learned potentials proposed, and r²SCAN+rVV10, optB88-vdW and RPBE are single points on those structures. optB88-vdW is close kin to rev-vdW-DF2, so their agreement shows little, and RPBE has no dispersion, so it binds large fragments too weakly. A star marks what is adsorbed. Each fragment is alone in its cell on a clean face, where a film that grows is crowded and rough. Energies are electronic, with no zero-point energy unless they say so. The slab is Zr18Si36, with its lowest 30 atoms held, in a cell of 0.92 nm² by 25 Å, with a dipole correction. Its k-mesh is 2×2 shifted for structures and 3×3 for energies, which are extrapolated from a Gaussian smearing of 0.2 eV. Each energy had a search for lower electronic states. rev-vdW-DF2's also tested for a magnet, and the other methods have spin only where it found one. Wavenumbers are with the slab held still, so by the reduced mass the stretch of a bond to one of its atoms is too low, by up to about half where that atom is much the lighter. Reactants and products are each at their lowest found, and apart, from runs that aren't among those timed here. Atoms count as bonded within 1.22 times the sum of their covalent radii plus 0.1 Å, and hollows of different stacking aren't told apart.", "search": "The learned potential PET-MAD began 18 scans and 40 guesses with the bonds half made, and refined the lowest, which it also tried at 24 other places. Another learned potential climbed from 32 copies of the lowest tops. DFT tried 3 of the lowest paths, and a lower one may exist. Moves between sites and conformers are taken to be faster than the step. One calculator jumped between all these structures, which is the likely cause of any warning on its trajectory's energy.", "known_errors": ["Against 15 barriers of small molecules on Ru, Rh, Ir and NiAl, derived from measurements (three are those of functionals that match molecular beams, one of them RPBE), the mean absolute error was 0.41 eV (46% of the mean size) in rev-vdW-DF2, 0.50 (55%) in r²SCAN+rVV10, 0.35 (39%) in optB88-vdW and 0.16 (18%) in RPBE. On average rev-vdW-DF2 put the 7 from the gas 0.56 eV (77%) too low, the 5 splittings on the surface 0.29 eV (31%) too low and the 3 recombinations 0.28 eV (22%) too high. In rev-vdW-DF2, 29 differences between them of over 0.2 eV (0.87 on average) were 58% off, and 86% had the right sign. So rev-vdW-DF2 missed our pass mark (0.2 eV and 25%, with differences under 50% off and 85% right in sign). RPBE met it. Trends between faces are barely tested. No measured case had a halogen, a precursor or a large ligand, or was on Mo or a silicide.", "A random 162 steps were searched again on PET-MAD alone, about three times as hard and from another seed. In rev-vdW-DF2 its top was over 0.1 eV lower (about 14% of a typical barrier) in 24, and that much higher in 11. Only 10 of the lower ones were converged saddles that lead to the products, and those were at most 0.5 eV lower.", "As a test of the program alone, VASP made r²SCAN+rVV10 single points on the same structures for 1099 steps of smaller fragments without spin. Its barriers differed from our DFT code's by a mean 0.004 eV (0.6% of their mean size), and by at most 0.03."], "outcome": "The top is a saddle that was converged on DFT's forces, with a negative curvature along its mode. DFT relaxations from its two sides gave the structures before and after it. Those could stop at 0.05 eV/Å, so either may be a shelf and no true minimum.", "top_above_the_reactants_eV": {"rev-vdW-DF2": 0.34, "r²SCAN+rVV10": 0.47, "optB88-vdW": 0.37, "RPBE": 0.59, "range": "0.25 eV, 56% of their mean size (0.13 eV without RPBE)"}, "reaction_energy_eV": {"rev-vdW-DF2": -0.8, "r²SCAN+rVV10": -0.87, "optB88-vdW": -0.74, "RPBE": -0.58, "range": "0.29 eV, 39% of their mean size (0.13 eV without RPBE)", "signs": "agree"}, "rates": {"about": "By transition-state theory, at kT/h over the highest in free energy of the top and the two sides, with no tunnelling, diffusion or count of equivalent paths. Where two fragments meet, a constant is per site, and is to be multiplied by both coverages. The adsorbate's atoms vibrate harmonically on a rigid slab, with imaginary modes and those under 50 cm⁻¹ raised to that, which understates the entropy of what is loosely bound.", "°C": [200, 300, 400], "forward": {"rev-vdW-DF2_zero_point_change_to_the_top_eV": -0.03, "rev-vdW-DF2_prefactor_over_the_top_at_300_°C_per_s": "1.9e+12", "log10_rate_constant_per_s": {"rev-vdW-DF2": [8.9, 9.5, 10.0], "r²SCAN+rVV10": [7.5, 8.4, 9.0], "optB88-vdW": [8.5, 9.2, 9.7], "RPBE": [6.3, 7.3, 8.1], "range": [2.6, 2.2, 1.9], "range_without_RPBE": [1.4, 1.1, 1.0]}}, "backward": {"rev-vdW-DF2_zero_point_change_to_the_top_eV": -0.01, "rev-vdW-DF2_prefactor_over_the_top_at_300_°C_per_s": "4.4e+12", "log10_rate_constant_per_s": {"rev-vdW-DF2": [0.6, 2.7, 4.2], "r²SCAN+rVV10": [-1.6, 0.9, 2.7], "optB88-vdW": [0.9, 2.9, 4.4], "RPBE": [0.2, 2.4, 3.9], "range": [2.5, 2.0, 1.7], "range_without_RPBE": [2.5, 2.0, 1.7]}}}, "in_rev-vdW-DF2": {"apart": {"SiHCl*": "Si to 2 Si and 1 Zr", "Cl*": "Cl to 1 Si and 1 Zr", "SiH*": "Si to 2 Si and 2 Zr"}, "along_the_path": {"before": {"eV_against_the_top_on_the_structures_mesh": -0.16, "parting_Si1–Cl3_Å": 2.2, "bonded": "Si to 2 Si and 2 Zr; Cl to 1 Zr"}, "top": {"eV_against_the_top_on_the_structures_mesh": 0.0, "parting_Si1–Cl3_Å": 2.61, "bonded": "Si to 2 Si and 2 Zr; Cl to 1 Si and 1 Zr"}, "after": {"eV_against_the_top_on_the_structures_mesh": -1.02, "parting_Si1–Cl3_Å": 4.51, "bonded": "Si to 2 Si and 2 Zr; Cl to 1 Si and 1 Zr"}}, "at_the_top": {"bonds_to_the_slab_Å": {"Si1–Si(s)": [2.29, 2.34], "Si1–Zr(s)": [2.83, 3.11], "Cl3–Si(s)": [2.68], "Cl3–Zr(s)": [2.77]}, "own_bonds_Å": {"Si1–H2": 1.49, "Si1–Cl3": 2.61}, "bader_charge_e": -0.63, "bader_charges_e": {"Si1": 0.59, "H2": -0.59, "Cl3": -0.63}, "work_function_eV": {"clean": 4.95, "with_it": 4.88}, "d_band_centre_of_the_bonded_atoms_when_clean_eV": 1.29, "largest_move_of_a_slab_atom_Å": 0.14, "wavenumbers_cm-1": "146i 88 104 180 270 310 496 567 2122", "structure_Å": "Si1 0.00 0.00 0.97; H2 -0.18 -0.10 2.45; Cl3 0.99 2.38 1.39; Zr(s) -0.60 -1.55 -1.33; Zr(s) 1.52 1.61 -1.22; Si(s) -1.35 1.15 -0.48; Si(s) 1.94 -1.00 0.11; Si(s) 0.89 4.36 -0.41"}}, "run_times": ["a search for a fragment's poses with the learned potential PET-MAD (57 atoms): 111 s on 16 vCPUs (AMD EPYC).", "a search for a step's saddles with the learned potential PET-MAD (57 atoms): 546 s on 16 vCPUs (Intel Xeon).", "rev-vdW-DF2 search for a saddle and its ends in our DFT code, with the learned potential PET-MAD choosing the steps (57 atoms): 397 s on 16 vCPUs (Intel Xeon).", "rev-vdW-DF2 relaxation of a slab in our DFT code (54 atoms): 18 s on 16 vCPUs (AMD EPYC).", "rev-vdW-DF2 single point on a slab in our DFT code, with a search for lower electronic states, 3 runs (54 to 57 atoms): 11 to 126 s each on 16 vCPUs (AMD EPYC, Intel Xeon).", "r²SCAN+rVV10 single point on a slab in our DFT code, with a search for lower electronic states, 2 runs (54 to 57 atoms): 75 to 105 s each on 16 vCPUs (AMD EPYC, Intel Xeon).", "optB88-vdW single point on a slab in our DFT code, with a search for lower electronic states, 2 runs (54 to 57 atoms): 40 to 50 s each on 16 vCPUs (Intel Xeon).", "RPBE single point on a slab in our DFT code, with a search for lower electronic states, 2 runs (54 to 57 atoms): 16 to 67 s each on 16 vCPUs (AMD EPYC, Intel Xeon).", "searches for saddles and their ends with a learned potential, and not DFT (57 atoms): 5 s on one shared H100.", "rev-vdW-DF2 force constants of an adsorbate by finite differences in our DFT code (57 atoms): 155 s on 16 vCPUs (Intel Xeon)."]}